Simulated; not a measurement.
{"formula": "Zr2PS2", "space_group": "R-3m", "property": "Bader charges", "method": {"name": "r²SCAN+rVV10, with Bader's analysis of the density", "program": "our DFT code", "known_error": "In our tests on over 100 crystals, our DFT code's and VASP's mean charges of an element differed by 0.01 e in the median, and by about 0.3 e at most, in perchlorates, where our DFT code's match a calculation with all the electrons."}, "notes": ["A Bader charge is not an oxidation state: in a salt it's usually smaller, and in an alloy it also counts how the atoms share the space.", "Our own script averages the atoms' charges, and gives any maximum of the density on a bond between two like atoms of a non-metal or metalloid to those atoms.", "Electrons between the atoms, as in an electride, count as an atom's unless the density has a maximum there."], "structure": {"cell": {"a": 3.679, "c": 26.827}, "sites": [["Zr", "6c", 0, 0, 0.3917], ["P", "3a", 0, 0, 0], ["S", "6c", 0, 0, 0.2212]], "relaxed_in": "r²SCAN+rVV10", "starting_structure": "a calculated one, made by putting other elements into a structure from the Materials Project or the Crystallography Open Database and relaxing it with the learned potential PET-OMat"}, "values": {"mean_charges_e": {"Zr": 1.97, "P": -1.76, "S": -1.09}, "mean_basin_volumes_Å3": {"Zr": 12.9, "P": 23.4, "S": 27.9}}, "ground_state": {"method": "r²SCAN+rVV10", "program": "our DFT code", "energy_above_hull_meV_per_atom": 36, "magnetic_order": "none"}, "run_times": {"this_property": ["Our DFT code, r²SCAN+rVV10 single point with Bader charges (5 atoms, 1,024 k-points): 14 s on 4 vCPUs (AMD EPYC)."]}}